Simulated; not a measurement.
{"formula": "La3PdZn2", "space_group": "P4/mmm", "property": "electric field gradients and quadrupole couplings", "method": {"name": "r²SCAN", "program": "our DFT code", "known_error": "In our tests on 74 crystals, none a known magnet or with a U, 83 quadrupole couplings lay typically 10% from the measured ones, but small ones can be far off, and in four salts with nearly degenerate d orbitals Fe's Mössbauer splittings were mostly 1.6 to 3 times too large."}, "notes": ["The gradients are for atoms at rest. Vzz is the tensor's principal value of largest size. A coupling is the size of eQVzz/h, for the isotope's tabulated quadrupole moment Q (Stone, IAEA, INDC(NDS)-0833, 2021). A site's number counts its element's sites in the structure's order.", "The gradient at Pd is what is left of large parts that cancel. In our repeats of gradients over 0.3 × 10²¹ V/m² that passed our other checks, our DFT code's and VASP's sizes differed by over a quarter at 3 of 36 sites of Pd and 12 of 55 of Pt.", "The gradients are those of the magnetic state, whose order, uneven filling of the orbitals or slight distortion can give a site a gradient or an asymmetry that the structure's symmetry forbids. Where it makes a site's atoms differ, the largest is given. An NQR line leaves out the hyperfine field of that order, which would split it."], "caution": "Some of these results are doubtful; see the notes after them.", "values": {"sites": {"La1": {"Vzz_1e21_V_per_m2": 3.38, "asymmetry": 0.0, "Vzz_axis": "along c", "isotope": "139La", "quadrupole_coupling_size_MHz": 16.8, "highest_NQR_line_MHz": 3.6}, "La2": {"Vzz_1e21_V_per_m2": 2.15, "asymmetry": 0.0, "Vzz_axis": "along c (towards a neighbouring La)", "isotope": "139La", "quadrupole_coupling_size_MHz": 10.7, "highest_NQR_line_MHz": 2.29}, "Pd": {"Vzz_1e21_V_per_m2": -2.23, "asymmetry": 0.0, "isotope": "105Pd", "quadrupole_coupling_size_MHz": 35.6, "highest_NQR_line_MHz": 10.7}, "Zn": {"Vzz_1e21_V_per_m2": 0.83, "asymmetry": 0.0, "isotope": "67Zn", "quadrupole_coupling_size_MHz": 2.46, "highest_NQR_line_MHz": 0.738}}}, "structure": {"cell": {"a": 3.752, "c": 11.024}, "sites": [["La", "1a", 0, 0, 0], ["La", "2g", 0, 0, 0.3397], ["Pd", "1d", 0.5, 0.5, 0.5], ["Zn", "2h", 0.5, 0.5, 0.1659]], "relaxed_in": "r²SCAN", "starting_structure": "a calculated one from the Alexandria database"}, "ground_state": {"method": "r²SCAN", "program": "our DFT code", "energy_above_hull_meV_per_atom": 24, "magnetic_order": "ferromagnetic", "kind_of_order_is_decided_in_this_method": false}, "notes_on_the_results": {"notes": ["At Pd and Zn, a coarser mesh of k-points may change the gradient by up to a quarter, or by 0.04 × 10²¹ V/m² where it is small.", "The remaining notes are on the crystal's structure and ground state.", "The magnetic order is undecided, since the lowest states are too close to rank with confidence. DFT often gives a metal weak moments that the real one lacks, so this one's may not be real."]}, "run_times": {"this_property": ["Our DFT code, r²SCAN single point with electric field gradients, 2 runs (6 atoms, spin-polarised): 39 s (1,152 k-points) and 59 s (2,420 k-points) on 16 vCPUs (AMD EPYC)."]}}